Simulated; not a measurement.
{"formula": "K2Na2TeS", "space_group": "P4mm", "property": "electric field gradients and quadrupole couplings", "method": {"name": "r²SCAN+rVV10", "program": "dft", "known_error": "In our tests on 74 crystals, 83 quadrupole couplings of various elements lay typically 10% from the measured ones, and within 25% four times in five, though small ones can be far off."}, "notes": ["The gradients are for atoms at rest. Vzz is the tensor's principal value of largest size. A coupling is the size of eQVzz/h, for the isotope's tabulated quadrupole moment Q (Stone, IAEA, INDC(NDS)-0833, 2021). A site's number counts its element's sites in the structure's order.", "Spin–orbit coupling is left out, which can move the gradients at and beside Te. In our tests it moved some heavy elements' by next to nothing, and Bi's in Bi₂Se₃ by over half.", "The remaining notes are on the crystal's structure and ground state.", "The gap in r²SCAN+rVV10 is typically 20 to 30% too narrow, by our tests.", "With spin–orbit coupling a gap in r²SCAN+rVV10 is usually too narrow, so it needn't be nearer the real one than the gap without."], "caution": "Some of these results are doubtful; see the notes after them.", "structure": {"cell": {"a": 4.772, "c": 7.825}, "sites": [["K", "1a", 0, 0, 0], ["K", "1b", 0.5, 0.5, 0.2908], ["Na", "2c", 0.5, 0, 0.681], ["Te", "1a", 0, 0, 0.4362], ["S", "1b", 0.5, 0.5, 0.8785]], "relaxed_in": "r²SCAN+rVV10", "starting_structure": "a calculated one from the Open Quantum Materials Database"}, "values": {"sites": {"K1": {"Vzz_1e21_V_per_m2": 0.5, "asymmetry": 0.0, "isotope": "39K", "quadrupole_coupling_size_MHz": 0.728, "highest_NQR_line_MHz": 0.364}, "K2": {"Vzz_1e21_V_per_m2": 0.184, "asymmetry": 0.0, "isotope": "39K", "quadrupole_coupling_size_MHz": 0.269, "highest_NQR_line_MHz": 0.134}, "Na": {"Vzz_1e21_V_per_m2": 0.43, "asymmetry": 0.88, "Vzz_axis": "at right angles to c", "isotope": "23Na", "quadrupole_coupling_size_MHz": 1.09, "highest_NQR_line_MHz": 0.612}, "Te": {"Vzz_1e21_V_per_m2": 8.73, "asymmetry": 0.0}, "S": {"Vzz_1e21_V_per_m2": -0.98, "asymmetry": 0.0, "isotope": "33S", "quadrupole_coupling_size_MHz": 1.64, "highest_NQR_line_MHz": 0.819}}}, "ground_state": {"method": "r²SCAN+rVV10", "program": "dft", "energy_above_hull_meV_per_atom": 36, "magnetic_order": "none"}, "notes_on_the_results": {"notes": ["Where the asymmetry is near 1, Vzz's sign and axis say little."]}, "run_times": {"this_property": ["r²SCAN+rVV10 single point with electric field gradients (6 atoms, 216 k-points): 14 s on 4 vCPUs (Intel Xeon)."]}}